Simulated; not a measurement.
{"material": "Nb5Si3B", "space_group": "P6_3/mcm (193)", "method": "Plane-wave PAW DFT in our DFT code, on a perfect, fully ordered crystal, which may really be disordered, or stable only at another pressure or temperature. The main method, r²SCAN, relaxed it at 0 K within its space group, and searched its primitive cell for a lower electronic or magnetic state. Its Fermi surface is in r²SCAN, PBEsol, LAK (the meta-GGA of Lebeda, Aschebrock and Kümmel), HSE06 and r²SCAN with spin–orbit coupling, all from that structure and any moments, with no further search. Spin–orbit coupling is left out unless it's named. The interpolated bands were cut into sheets at a row of energies, for a thermal mean at 295 K, and Chambers's formula was summed over the electrons' semiclassical orbits on them, without magnetic breakdown. Except in any section on phonons, the scattering isn't calculated. Every state is assumed to have either the same mean free path λ or the same relaxation time, whose size then cancels from the weak-field Hall coefficient. In r²SCAN, PBEsol, LAK, HSE06 and r²SCAN with spin–orbit coupling the sheets are the program's coarser ones, since the run with the usual ones failed. The Hall tensors for assumed scattering in r²SCAN, PBEsol, LAK, HSE06 and r²SCAN with spin–orbit coupling, at 295 K, and any bands' parts of them, come instead from further runs, in which our own code summed the weak-field limit of Chambers's formula over the sheets' triangles, with no orbits. Those sheets were cut at the usual accuracy, though in PBEsol, LAK, HSE06 and r²SCAN with spin–orbit coupling without the program's optional refinement.", "definitions": "The Hall tensor R is that of E = (R B) × J, and is negative for electrons. Its mean is a third of its trace. The Hall density is 1/|eR|, from that mean, and counts the carriers only for a single round pocket. ρλ is the resistivity times an equal path, and its mean is that of the mean conductivity. The Hall mobility is the size of the mean R over the mean resistivity, so in an anisotropic metal it mixes directions. It's left out where the anisotropy is extreme, or puts it above the mobility for every choice of axes. The ballistic conductance is per area of the named plane. x lies along a, y in the plane of a and b, and z at right angles to both.", "tests": "Our tests, as shares of a Hall tensor's largest component (or of 0.5e-10 m³/C, if that is more), for assumed scattering: in the main method, finer meshes and sheets moved about 4,000 metals' tensors at 0 K by a median 0.3%, about one in 100 by over 10%, and the worst by 56%. Our own sum over the triangles stands in for the orbits where the usual sheets failed, where ρλ differs over tenfold between directions, or where the tensors at 0 and 295 K lie very far apart. In PBEsol, VASP with BoltzTraP2 repeated 131 cells of up to 8 atoms within a median 2.5% for equal paths and 5% for equal times, though a tenth were over about 20% off, and the worst 73%. The finer settings moved the mean transverse magnetoresistance at 100 T nm by a median 0.3% of itself and up to 20%, where it's over 0.001%. HSE06's k-mesh is twice as coarse as the others', and neither it nor the phonons' meshes were tested.", "lab_check": "Our Hall coefficients missed their lab check, which was fixed beforehand for equal paths. In 15 nonmagnetic compounds at room temperature, two of them silicides and none an aluminide, the main method's differed from the measured ones by a median 59%, with one sign wrong, and 5 of 14 elements' signs were wrong too. For equal times the compounds' differed by 57%, with no sign wrong. With the phonons' own scattering they differed by 39%, with no sign wrong, in the 14 that gave a value. Most of the measurements are of films or were read off figures, and three doubtful ones were left out. Other studies of three of our worst misses, which we looked for only afterwards, differ from those used by up to tenfold and lie nearer to ours, so these figures may overstate our errors up to twofold.", "doubts": ["Some of these results are doubtful; see the notes after them."], "with_the_phonons'_scattering": "Its phonons weren't calculated, so its stability is unchecked too.", "Hall_coefficient_at_295_K_for_assumed_scattering_1e-10_m3_C": {"r²SCAN": {"equal_mean_free_paths": {"field along a": -1.26, "field along c": 4.58, "mean": 0.685}, "equal_relaxation_times": {"field along a": -5.51, "field along c": 1.82, "mean": -3.06}}, "PBEsol": {"equal_mean_free_paths": {"field along a": -1.5, "field along c": 4.41, "mean": 0.472}, "equal_relaxation_times": {"field along a": -5.74, "field along c": 1.01, "mean": -3.49}}, "LAK": {"equal_mean_free_paths": {"field along a": -1.11, "field along c": 4.41, "mean": 0.727}, "equal_relaxation_times": {"field along a": -5.45, "field along c": 1.75, "mean": -3.05}}, "HSE06": {"equal_mean_free_paths": {"field along a": -0.967, "field along c": 4.7, "mean": 0.921}, "equal_relaxation_times": {"field along a": -5.14, "field along c": 1.57, "mean": -2.9}}, "r²SCAN with spin–orbit coupling": {"equal_mean_free_paths": {"field along a": -1.64, "field along c": 4.45, "mean": 0.391}, "equal_relaxation_times": {"field along a": -5.85, "field along c": 1.84, "mean": -3.29}}}, "its_mean_for_equal_paths": {"sign": "All 5 methods with a value have it positive, though they share that assumption.", "range_across_methods_1e-10_m3_C": 0.53, "as_percent_of_their_mean_size": 83.0, "equal_times_give_the_opposite_sign_in": ["r²SCAN", "PBEsol", "LAK", "HSE06", "r²SCAN with spin–orbit coupling"]}, "by_band_in_r²SCAN_for_equal_paths": {"about": "The bands near the Fermi level, upwards in energy, but for those with next to no part. Two that a screw axis sticks together on a face of the zone count as one.", "bands": [{"percent_of_the_conductivity": 49.2, "part_of_the_mean_Hall_coefficient_1e-10_m3_C": 5.96}, {"percent_of_the_conductivity": 50.4, "part_of_the_mean_Hall_coefficient_1e-10_m3_C": -5.1}, {"percent_of_the_conductivity": 0.4, "part_of_the_mean_Hall_coefficient_1e-10_m3_C": -0.174}]}, "magnetoresistance": {"about": "The rise of the resistivity in a field, in % and to no finer than 0.001, for equal paths. It depends only on the field times the path. A mean is over fields and currents along x, y and z. These values have no lab check.", "transverse_mean": {"r²SCAN": {"100 T nm": 4.6, "1000 T nm": 86.0}, "PBEsol": {"100 T nm": 4.7, "1000 T nm": 88.0}, "LAK": {"100 T nm": 4.5, "1000 T nm": 86.0}, "HSE06": {"100 T nm": 4.6, "1000 T nm": 88.0}, "r²SCAN with spin–orbit coupling": {"100 T nm": 4.2, "1000 T nm": 84.0}}, "longitudinal_mean": {"r²SCAN": {"100 T nm": 2.4, "1000 T nm": 30.0}, "PBEsol": {"100 T nm": 2.3, "1000 T nm": 30.0}, "LAK": {"100 T nm": 2.4, "1000 T nm": 30.0}, "HSE06": {"100 T nm": 2.4, "1000 T nm": 30.0}, "r²SCAN with spin–orbit coupling": {"100 T nm": 1.8, "1000 T nm": 26.0}}, "in_r²SCAN_at_100_T_nm": {"field along x": {"current along x": 2.5, "current along y": 4.3, "current along z": 5.0}, "field along y": {"current along x": 4.3, "current along y": 2.5, "current along z": 5.0}, "field along z": {"current along x": 4.4, "current along y": 4.4, "current along z": 2.0}}}, "Fermi_surface": {"r²SCAN": {"rho_lambda_1e-16_ohm_m2": {"along a": 17.5, "along c": 14.3, "mean": 16.3}, "mean_speed_1e5_m_s": 4.15, "ballistic_conductance_1e15_S_m2": {"(0001)": 0.502, "(10-10)": 0.436, "(11-20)": 0.437, "(10-11)": 0.475}}, "PBEsol": {"rho_lambda_1e-16_ohm_m2": {"along a": 17.3, "along c": 14.3, "mean": 16.2}, "mean_speed_1e5_m_s": 3.86, "ballistic_conductance_1e15_S_m2": {"(0001)": 0.505, "(10-10)": 0.442, "(11-20)": 0.442, "(10-11)": 0.478}}, "LAK": {"rho_lambda_1e-16_ohm_m2": {"along a": 17.9, "along c": 14.2, "mean": 16.4}, "mean_speed_1e5_m_s": 4.29, "ballistic_conductance_1e15_S_m2": {"(0001)": 0.504, "(10-10)": 0.428, "(11-20)": 0.431, "(10-11)": 0.474}}, "HSE06": {"rho_lambda_1e-16_ohm_m2": {"along a": 18.0, "along c": 14.6, "mean": 16.7}, "mean_speed_1e5_m_s": 4.81, "ballistic_conductance_1e15_S_m2": {"(0001)": 0.49, "(10-10)": 0.421, "(11-20)": 0.427, "(10-11)": 0.464}}, "r²SCAN with spin–orbit coupling": {"rho_lambda_1e-16_ohm_m2": {"along a": 18.1, "along c": 15.1, "mean": 17.0}, "mean_speed_1e5_m_s": 4.01, "ballistic_conductance_1e15_S_m2": {"(0001)": 0.478, "(10-10)": 0.421, "(11-20)": 0.421, "(10-11)": 0.456}}}, "at_0_K": {"Hall_coefficient_1e-10_m3_C": {"r²SCAN": {"equal_mean_free_paths": {"field along a": -0.194, "field along c": 6.68, "mean": 2.1}, "equal_relaxation_times": {"field along a": -5.06, "field along c": 1.89, "mean": -2.74}}}, "largest_change_of_a_component_with_finer_meshes_and_sheets_in_r²SCAN": {"equal_mean_free_paths": {"1e-10_m3_C": 0.013, "percent_of_the_largest_component": 0.2}, "equal_relaxation_times": {"1e-10_m3_C": 0.009, "percent_of_the_largest_component": 0.2}}}, "copper_calculated_likewise": {"Hall_coefficient_at_295_K_1e-10_m3_C": {"with_the_phonons'_scattering": {"r²SCAN": -0.399, "PBEsol": -0.389, "RPBE": -0.477}, "equal_mean_free_paths": {"r²SCAN": -0.357, "PBEsol": -0.358, "LAK": -0.35, "HSE06": -0.375}, "equal_relaxation_times": {"r²SCAN": -0.452, "PBEsol": -0.453, "LAK": -0.444, "HSE06": -0.472}}, "transverse_magnetoresistance_at_100_T_nm_percent": {"r²SCAN": 0.027, "PBEsol": 0.027, "LAK": 0.027, "HSE06": 0.028}}, "structure_in_r²SCAN": {"conventional_cell": {"lengths_A": [7.6385, 7.6385, 5.2625], "angles_deg": [90.0, 90.0, 120.0]}, "primitive_vectors_A": [[7.6385, 0.0, 0.0], [-3.8193, 6.6152, 0.0], [0.0, 0.0, 5.2625]], "fractional_sites": [["Nb", 0.3333, 0.6667, 0.0], ["Nb", 0.6667, 0.3333, 0.5], ["Nb", 0.6667, 0.3333, 0.0], ["Nb", 0.3333, 0.6667, 0.5], ["Nb", 0.2474, 0.0, 0.25], ["Nb", 0.0, 0.2474, 0.25], ["Nb", 0.7526, 0.7526, 0.25], ["Nb", 0.7526, 0.0, 0.75], ["Nb", 0.0, 0.7526, 0.75], ["Nb", 0.2474, 0.2474, 0.75], ["Si", 0.5979, 0.0, 0.25], ["Si", 0.0, 0.5979, 0.25], ["Si", 0.4021, 0.4021, 0.25], ["Si", 0.4021, 0.0, 0.75], ["Si", 0.0, 0.4021, 0.75], ["Si", 0.5979, 0.5979, 0.75], ["B", 0.0, 0.0, 0.0], ["B", 0.0, 0.0, 0.5]]}, "notes_on_the_results": {"doubts": ["In HSE06 the program warned of a possible lower state, with a gap or unpaired spins, though true metals can get that warning too. None was searched for.", "The mean Hall coefficient's sign depends on the scattering: r²SCAN's for equal paths is the opposite of that for equal times, and so may be wrong.", "In r²SCAN its bands' parts of the mean Hall coefficient for equal paths nearly cancel, so unequal scattering could change even its sign."]}, "run_times": ["r²SCAN relaxation of the crystal, with a search for lower electronic states, in our DFT code (18 atoms): 68 s on 32 vCPUs (AMD EPYC).", "r²SCAN Fermi sheets at 295 K, with their orbits in a magnetic field, in our DFT code, in which at least one calculation stopped for want of memory: 133 s on 16 vCPUs (Intel Xeon).", "r²SCAN Fermi sheets at 295 K, with their orbits in a magnetic field, in our DFT code (18 atoms): 199 s on 16 vCPUs (AMD EPYC 9755).", "r²SCAN Fermi sheets at 0 K, with their orbits in a magnetic field, in our DFT code, 2 runs (18 atoms): 36 to 80 s each on 16 vCPUs (AMD EPYC, Intel Xeon).", "PBEsol Fermi sheets at 295 K, with their orbits in a magnetic field, in our DFT code, in which at least one calculation stopped for want of memory: 141 s on 16 vCPUs (AMD EPYC 9755).", "PBEsol Fermi sheets at 295 K, with their orbits in a magnetic field, in our DFT code (18 atoms): 98 s on 16 vCPUs (Intel Xeon).", "LAK Fermi sheets at 295 K, with their orbits in a magnetic field, in our DFT code, in which at least one calculation stopped for want of memory: 72 s on 16 vCPUs (AMD EPYC).", "LAK Fermi sheets at 295 K, with their orbits in a magnetic field, in our DFT code (18 atoms): 65 s on 16 vCPUs (AMD EPYC).", "HSE06 Fermi sheets at 295 K, with their orbits in a magnetic field, in our DFT code, in which at least one calculation stopped for want of memory: 119 s on 16 vCPUs (AMD EPYC 9R45).", "HSE06 Fermi sheets at 295 K, with their orbits in a magnetic field, in our DFT code (18 atoms): 186 s on 16 vCPUs (Intel Xeon).", "r²SCAN with spin–orbit coupling Fermi sheets at 295 K, with their orbits in a magnetic field, in our DFT code, in which at least one calculation stopped for want of memory: 1,385 s on 16 vCPUs (Intel Xeon).", "r²SCAN with spin–orbit coupling Fermi sheets at 295 K, with their orbits in a magnetic field, in our DFT code (18 atoms): 116 s on 16 vCPUs (AMD EPYC).", "r²SCAN Fermi sheets at 295 K, for the sum over their triangles, in our DFT code (18 atoms): 603 s on 16 vCPUs (Intel Xeon).", "PBEsol Fermi sheets at 295 K, for the sum over their triangles, in our DFT code (18 atoms): 169 s on 16 vCPUs (Intel Xeon).", "LAK Fermi sheets at 295 K, for the sum over their triangles, in our DFT code (18 atoms): 83 s on 16 vCPUs (Intel Xeon).", "HSE06 Fermi sheets at 295 K, for the sum over their triangles, in our DFT code (18 atoms): 144 s on 16 vCPUs (AMD EPYC).", "r²SCAN with spin–orbit coupling Fermi sheets at 295 K, for the sum over their triangles, in our DFT code, in which at least one calculation stopped for want of memory: 365 s on 16 vCPUs (Intel Xeon).", "r²SCAN with spin–orbit coupling Fermi sheets at 295 K, for the sum over their triangles, in our DFT code (18 atoms): 108 s on 32 vCPUs (AMD EPYC)."]}